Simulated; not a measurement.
{"formula": "FeSi", "space_group": "P2_13", "property": "core-level shift in X-ray photoemission", "of": {"line": "Fe 2p", "reference": "LaFePO, in space group 129"}, "method": {"name": "r²SCAN without spin–orbit coupling, with a core electron lifted to the Fermi level on one atom in a supercell of 64 atoms, and the valence electrons relaxed (ΔSCF). Our own script subtracts the reference crystal's result", "program": "VASP 6.6.1", "known_error": "Our only tests on magnets were ten lines of Fe, Co, Ni, NiO, Co₃Sn₂S₂, CuBi₂O₄ and VN (to which r²SCAN gives moments), of which divalent Cu's lay 1.5 eV below the measured one, and the others from 0.7 below to 0.4 above, while in ionic oxides without moments most lines were about 1 eV too high."}, "notes": ["A positive shift is a higher binding energy than the reference's. The initial-state part is from the level's depth in the ground state, and the screening part is positive where the hole is screened less well than in the reference. Satellites, vibrations and surfaces are left out.", "The level's depth is from the crystal's own cell, and the screening part from two runs of the supercell with the same settings, with the hole and without. There the hole's atom is a species of its own, and the others may have softer PAW files.", "The reference was calculated at its structure as relaxed in r²SCAN.", "The remaining notes are on the crystal's structure and ground state.", "r²SCAN can give a metal moments that are too large, or that the real one lacks, and can choose the wrong order."], "caution": "Some of these results are doubtful; see the notes after them.", "structure": {"cell": {"a": 4.445}, "sites": [["Fe", "4a", 0.1109, 0.1109, 0.1109], ["Si", "4a", 0.4052, 0.4052, 0.4052]], "relaxed_in": "r²SCAN", "starting_structure": "a calculated one from the Materials Project"}, "values": {"binding_energy_from_the_fermi_level_eV": 707.0, "binding_energy_shift_eV": 0.2, "initial_state_part_eV": 0.19, "screening_part_eV": 0.02, "counted_from": "the Fermi level", "reference_counted_from": "the Fermi level"}, "ground_state": {"method": "r²SCAN", "program": "our DFT code", "energy_above_hull_meV_per_atom": 0, "magnetic_order": "antiferromagnetic", "kind_of_order_is_decided_in_this_method": false}, "notes_on_the_results": {"notes": ["The spins were started in the crystal's antiferromagnetic order. The reference, LaFePO, is calculated with no moments allowed, so any shift includes what the moments themselves do. The calculated moment on Fe, if it is real, would split the line into a multiplet. That is left out, since the level is averaged over both spins, so a spectrum's tallest peak may lie elsewhere. The hole changes its atom's valence moment from 1.2 to 0.4 μB. A real line then has satellites, and this is the energy of its best screened part.", "The remaining notes are on the crystal's structure and ground state.", "The magnetic order is undecided, since the lowest states are too close to rank with confidence.", "In its magnetic order, a distortion strains the crystal by up to 1.5% and shifts atoms by up to 0.05 Å, which is averaged out in the structure that is given."]}, "run_times": {"this_property": ["VASP, r²SCAN ground state with its core levels, 2 runs: 13 min (8 atoms, 648 k-points) and 22 min (16 atoms, 504 k-points, spin-polarised) on 16 vCPUs.", "VASP, r²SCAN ΔSCF core-level binding energy from a ground state and a core-hole run, 2 runs (64 atoms): 40 min (36 k-points, spin-polarised) and 51 min (3×3×3 k-mesh) on 16 vCPUs.", "Together these used 34 vCPU-hours.", "Its runs, timed or not, include those on its reference."]}}